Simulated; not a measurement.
{"formula": "La2PdGa12", "space_group": "P4/nbm", "property": "relaxed structure and formation energy", "method": {"name": "r²SCAN", "program": "dft", "known_error": "On alloys and other crystals with few anions or none in our tests, it missed measured formation enthalpies by 0.05 eV per atom and volumes by 1.5% on average. Its competing phases and elements may have used one too. Put on one zero, their energies agreed within 0.13 meV per atom in nine of ten, but about one magnetic run in fifty ended in another state."}, "notes": ["The hull is built from a list of measured and predicted phases of these elements, in the same method. Most of those were relaxed by a learned potential and then loosely by DFT, which in a few left the potential's cell as it was.", "In our tests the cohesive energies of 22 transition metals missed by 0.4 eV per atom on average, and a compound carries its elements' errors in proportion.", "The states at the Fermi level are averaged over about 0.1 eV.", "A label such as Ga1 counts that element's sites, in the structure's order.", "Our list of phases has no other structure of this formula, so none was compared."], "values": {"formation_energy_eV_per_atom": -0.502, "energy_above_hull_meV_per_atom": 7, "cohesive_energy_eV_per_atom": 3.57, "band_gap_eV": 0.0, "states_at_fermi_level_per_eV_per_atom": 0.27, "unenhanced_sommerfeld_coefficient_mJ_per_K2_per_mol_of_atoms": 0.64, "density_g_per_cm3": 6.91, "volume_Å3_per_atom": 19.57, "magnetic_order": "none", "dimensions_of_bonding": 3, "is_polar": false, "nearest_neighbours_Å": {"Ga–Ga": 2.46, "Pd–Ga": 2.56, "La–Ga": 3.23}, "neighbours": {"La": "14 Ga at 3.23 to 3.41 Å", "Pd": "8 Ga at 2.56 Å [cube]", "Ga1": "5 Ga (1 at 2.46 and 4 at 2.62 Å) and 4 La at 3.23 Å", "Ga2": "5 Ga (1 at 2.46 and 4 at 2.60 Å) and 4 La at 3.41 Å", "Ga3": "2 Pd at 2.56 Å, 7 Ga (2 at 2.62, 1 at 2.70 and 4 at 3.07 Å) and 2 La at 3.28 and 3.29 Å", "Ga4": "10 Ga (3 at 2.49 to 2.60 and 7 at 3.15 to 3.35 Å) and 1 La at 3.27 Å"}, "shortest_distances_of_other_pairs_Å": {"La–Pd": 3.81}, "lowest_mixture_of_other_formulas": [{"formula": "La2PdGa10", "space_group": "I4/mmm", "share_of_atoms": 0.867, "formation_energy_eV_per_atom": -0.587, "structure_is_by_analogy": true}, {"formula": "Ga", "share_of_atoms": 0.133}], "energy_above_that_mixture_meV_per_atom": 7}, "measured": ["Measured at an unlisted temperature: a = 6.108 Å and c = 15.554 Å (Macaluso et al., Journal of Solid State Chemistry 178, 3547, 2005; COD 1528709). The relaxed volume is 1.2% larger. In the measured cell, the relaxed fractional coordinates put every atom within 0.12 Å of its measured place.", "Measured: volume 19.34 Å³/atom (diffraction)."], "structure": {"origin_choice": 2, "cell": {"a": 6.149, "c": 15.528}, "sites": [["La", "4h", 0.75, 0.25, 0.2455], ["Pd", "2c", 0.75, 0.25, 0], ["Ga", "4g", 0.25, 0.25, 0.1815], ["Ga", "4g", 0.25, 0.25, 0.3401], ["Ga", "8m", 0.0002, 0.9998, 0.087], ["Ga", "8m", 0.0575, 0.9425, 0.5733]], "relaxed_in": "r²SCAN", "before_relaxation": {"source": "a measured one from the Crystallography Open Database", "space_group": "P4/nbm", "origin_choice": 2, "cell": {"a": 6.108, "c": 15.554}, "sites": [["La", "4h", 0.75, 0.25, 0.2465], ["Pd", "2c", 0.75, 0.25, 0], ["Ga", "4g", 0.25, 0.25, 0.184], ["Ga", "4g", 0.25, 0.25, 0.3418], ["Ga", "8m", 0.0004, 0.9996, 0.0877], ["Ga", "8m", 0.0704, 0.9296, 0.5711]]}}, "notes_on_the_results": {"notes": ["DFT reaches this structure both by itself and after a learned potential has taken the relaxation's first steps. No distortion of lower symmetry was looked for, except any that an order of spins or orbitals brings, so the crystal may be unstable against one.", "The formation energy is relative to double hcp La, fcc Pd (ferromagnetic in r²SCAN, unlike the real metal; the moments lower it by about 10 meV per atom) and α-Ga.", "No moments survive from a start with parallel spins."]}, "run_times": {"relaxation_and_ground_state": ["The learned potential PET-MAD, first guess at the structure, which DFT may not use (30 atoms): 13 s on 4 vCPUs (Intel Xeon).", "r²SCAN single point, 3 runs (30 atoms): from 32 s (64 k-points, light settings) to 44 s (16 k-points, spin-polarised) on 4 vCPUs (AMD EPYC), summing to 2.0 min.", "r²SCAN single point, 2 runs (30 atoms): 20 s (144 k-points) and 21 s (64 k-points, spin-polarised, light settings) on 16 vCPUs (AMD EPYC).", "r²SCAN relaxation, 3 runs (30 atoms): from 18 s (32 k-points, 4 steps) to 60 s (72 k-points, 11 steps) on 16 vCPUs (AMD EPYC), summing to 2.2 min.", "r²SCAN single point with band energies (30 atoms, 100 k-points, bands at 63 k-points): 33 s on 16 vCPUs (AMD EPYC).", "Together these used 64 vCPU-minutes."]}}